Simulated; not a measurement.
{"formula": "Y4Cu2AuSb8", "space_group": "I-42m", "property": "plasma frequency and Fermi velocity", "method": {"name": "r²SCAN", "program": "The DFT code and BoltzTraP2 26.3.1", "known_error": "In our tests on 28 metals, its plasma frequencies missed the measured ones by 13% in the median and were mostly too high, most of all in the magnets Fe and FeSn, at 1.7 and 2.6 times the measured."}, "notes": ["BoltzTraP2 interpolated the bands from 2616 irreducible k-points. The sums over the Fermi surface are at 300 K, without spin–orbit coupling. The plasma frequency is Drude's, unscreened. All electrons are taken to have one mean free path λ, which isn't calculated. Correlations that make electrons heavier are left out."], "structure": {"cell": {"a": 6.107, "c": 19.701}, "sites": [["Y", "8i", 0.2413, 0.2413, 0.1243], ["Cu", "4c", 0, 0.5, 0], ["Au", "2a", 0, 0, 0], ["Sb", "4d", 0, 0.5, 0.25], ["Sb", "4e", 0, 0, 0.2505], ["Sb", "8i", 0.2339, 0.2339, 0.4226]], "relaxed_in": "r²SCAN", "starting_structure": "a calculated one, made by putting other elements into a structure from the Materials Project or the Crystallography Open Database and relaxing it with the learned potential PET-OMat"}, "values": {"plasma_frequency_eV": 4.69, "rms_fermi_velocity_1e5_m_per_s": 7.91, "resistivity_times_mean_free_path_1e-16_ohm_m2": 19.9, "lowest_plasma_frequency_eV": 2.74, "highest_plasma_frequency_eV": 5.4, "resistivity_times_mean_free_path_along_best_axis_1e-16_ohm_m2": 16.1, "resistivity_times_mean_free_path_along_worst_axis_1e-16_ohm_m2": 38.0}, "ground_state": {"method": "r²SCAN", "program": "dft", "energy_above_hull_meV_per_atom": 37, "magnetic_order": "none"}, "notes_on_the_results": {"notes": ["The plasma frequency is 5.40 eV in the ab plane and 2.74 along c, with a root mean square of 4.69. On their own k-mesh, these sums have 0.33 states per eV and atom at the Fermi level.", "The resistivity times λ is 16.1 × 10⁻¹⁶ Ω m² in the ab plane and 38.0 along c, with a harmonic mean of 19.9."]}, "run_times": {"this_property": ["r²SCAN single point with band energies, 13 runs (15 atoms, 147 k-points): from 11 s (bands at 30 k-points) to 4.5 min (bands at 320 k-points) on 16 vCPUs, summing to 20 min.", "BoltzTraP2, band interpolation and Boltzmann transport, 6 runs (15 atoms): from 4 s (6 bands, 30 irreducible k-points) to 54 s (7 bands, 2,616 irreducible k-points) on 4 vCPUs (Intel Xeon), summing to 95 s.", "Together these used 5.4 vCPU-hours."]}}